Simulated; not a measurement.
{"formula": "Sr2MgAg3Sb4", "space_group": "P-4m2", "property": "Mössbauer parameters", "of": {"nucleus": "121Sb"}, "method": {"name": "r²SCAN+rVV10", "program": "dft", "known_error": "In our tests its isomer shifts missed 16 measured ones by 0.5 mm/s on average, and its quadrupole couplings missed 83 measured ones of various elements, three of them Sb's, by 10% in the median."}, "notes": ["The parameters are for atoms at rest. Velocities are for the γ ray of 37.13 keV. The coupling is eQVzz, for the ground level's tabulated quadrupole moment Q of −543 mb (Stone, IAEA, INDC(NDS)-0833, 2021). A site's number counts its element's sites in the structure's order.", "The isomer shift is against InSb, from the density at the nucleus by a straight line that is fitted to the measured shifts of 16 sites. In our tests that line put InSb itself at +0.47 mm/s, and not at zero. How well it ranks similar crystals hasn't been tested.", "Spin–orbit coupling is left out, which can move the gradients at and beside Sb. In our tests it moved some heavy elements' by next to nothing, and Bi's in Bi₂Se₃ by over half."], "structure": {"cell": {"a": 4.729, "c": 11.802}, "sites": [["Sr", "2g", 0, 0.5, 0.2629], ["Mg", "1a", 0, 0, 0], ["Ag", "1b", 0.5, 0.5, 0], ["Ag", "2g", 0, 0.5, 0.6342], ["Sb", "1c", 0.5, 0.5, 0.5], ["Sb", "1d", 0, 0, 0.5], ["Sb", "2g", 0, 0.5, 0.8613]], "relaxed_in": "r²SCAN+rVV10", "starting_structure": "a calculated one from the Alexandria database"}, "values": {"sites": {"Sb1": {"isomer_shift_mm_per_s": -1.76, "quadrupole_coupling_mm_per_s": 10.93, "Vzz_1e21_V_per_m2": -24.9, "asymmetry": 0, "Vzz_axis": "along c"}, "Sb2": {"isomer_shift_mm_per_s": -1.75, "quadrupole_coupling_mm_per_s": 10.83, "Vzz_1e21_V_per_m2": -24.7, "asymmetry": 0, "Vzz_axis": "along c"}, "Sb3": {"isomer_shift_mm_per_s": 1.64, "quadrupole_coupling_mm_per_s": 2.89, "Vzz_1e21_V_per_m2": -6.58, "asymmetry": 0.55, "Vzz_axis": "at right angles to c"}}, "mean_isomer_shift_mm_per_s": -0.06}, "ground_state": {"method": "r²SCAN+rVV10", "program": "dft", "energy_above_hull_meV_per_atom": 51, "magnetic_order": "none"}, "notes_on_the_results": {"notes": ["By Löwdin's projections, Sb1's valence shell holds 1.73 s and 3.65 p electrons, of which the p orbital along the axis of Vzz holds 1.42 electrons, and the two across it 1.11 each on average; Sb2's valence shell holds 1.72 s and 3.65 p electrons, of which the p orbital along the axis of Vzz holds 1.42 electrons, and the two across it 1.12 each on average; Sb3's valence shell holds 1.62 s and 4.38 p electrons, of which the p orbital along the axis of Vzz holds 1.51 electrons, and the two across it 1.43 each on average. These counts move charge from anions to cations, so they compare only between sites with like neighbours, and to about 0.03 electron. In our tests such counts followed large changes of a gradient, but not always those of about 10%. In a few test crystals an s electron was worth about −19 mm/s of shift, and a p electron +1."]}, "run_times": {"this_property": ["r²SCAN+rVV10 single point with electric field gradients, 2 runs (10 atoms): 22 s (726 k-points) and 26 s (1,440 k-points) on 16 vCPUs (AMD EPYC).", "r²SCAN+rVV10 single point (10 atoms, 384 k-points): 53 s on 4 vCPUs (AMD EPYC).", "Together these used 16 vCPU-minutes."]}}